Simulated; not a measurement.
{"material": "Fm-3m LuS(100) on P-3m1 TiTe₂(0001)", "family": "joints between two conductors", "design": {"substrate": "TiTe2", "film": "LuS", "fit": 1}, "method": "One abrupt interface between two stoichiometric slabs in vacuum, at 0 K, with the film strained to the substrate. Indices are on the axes of each space group's standard setting. Each crystal was relaxed beforehand in r²SCAN+rVV10 in VASP. The learned potential PET-MAD ranked its faces and endings, and with D3 chose the arrangement, and but for magnetic metals and some other magnets set the film's thinning and inner displacements and each slab's far face, which DFT holds as they are. r²SCAN+rVV10 in our DFT code (PAW, 480 eV, dipole correction) relaxed up to 6 Å on each side of the interface, and the same atoms of each slab alone, for up to three pairs of endings. The values are those of the pair with the highest work of separation less the cost of its two cuts, which is the potential's less what the bare slabs gain in DFT.", "check_against_measurements": {"summary": "The works were compared with published values for 30 pairs. The 6 pairs of solid elements, whose values rest on estimated surface energies, were 0.27 J/m² off (root mean square), but the 24 of a metal on a carbide, nitride or boride, mostly measured as liquid drops and then raised by 28% (the median by which the solid metals' calculated surface energies exceed their liquids' measured surface tensions), were 1.3 J/m² too high on average, and their differences hardly beat predicting none (1.15 against 1.26 J/m²). The work functions of 41 faces, nearly all of elements, were 0.31 eV off, and 0.11 eV too low on average. Works between other compounds, and the distance, are unchecked. About a fifth of the library was added after this comparison: most of its magnets, ordered alloys and semimetals, every crystal of over 24 atoms, and those with Pr, Nd or a noble gas.", "properties": {"work of separation": {"bar": "missed, with an error in a change of 1.18 J/m², against a bar of 0.45 and 1.44 for predicting no change", "least_change_taken_as_resolved": "1.45 J/m²"}, "contact potential": {"bar": "missed, with an error in a change of 0.41 eV, against a bar of 0.30 and 0.82 for predicting no change", "least_change_taken_as_resolved": "0.45 eV"}}}, "known_limit": "Where our DFT code holds a lanthanide's 4f shell in the core, it uses pslibrary's PAW files with an added f projector. That projector was set by agreement with VASP, so a repeat in VASP isn't wholly independent.", "warnings": ["The 4f electrons of Lu are held in the core, as for a trivalent atom, by pslibrary's PAW files with an added f projector that was set by agreement with VASP.", "Nothing tests how far the two crystals would react in time, or whether this interface could be grown. Other faces, endings or oxygen contents can give very different values."], "substrate": {"formula": "TiTe2", "space_group": "P-3m1", "lattice_lengths_A": [3.782, 3.782, 6.66], "face": "(0001)", "cells_in_the_ending": 1, "outer_planes_before_relaxing": "Te, Ti at 1.7 Å", "on_the_relaxed_bare_face": "each element's outermost atom lies at a depth of 0.0 Å for Te and 1.7 Å for Ti", "bare_work_function_eV": 5.0}, "film": {"formula": "LuS", "space_group": "Fm-3m", "lattice_lengths_A": [5.339, 5.339, 5.339], "face": "(100)", "cells_in_the_ending": 1, "outer_planes_before_relaxing": "LuS, LuS at 2.7 Å", "on_the_relaxed_bare_face": "each element's outermost atom lies at a depth of 0.0 Å for S and 0.3 Å for Lu", "note": "The lattice lengths are the unstrained crystal's, and the bare levels the strained film's.", "bare_work_function_eV": 2.35}, "fit": "5 cells of LuS(100) on 6 of TiTe₂(0001), with [011] along [11-20], in 74.3 Å² and 86 atoms; the film is strained by +4.1% and +0.2% in the plane and −0.3% along its normal", "values": {"work_of_separation_J_per_m2": 1.17, "shortest_distance_across_A": 3.0, "contact_potential_eV": -2.65}, "standard_errors": {}, "definitions": {"work_of_separation_J_per_m2": "The energy to part the interface into two relaxed slabs, with the film still strained.", "shortest_distance_across_A": "The shortest distance between an atom of the substrate and one of the film.", "contact_potential_eV": "The film's work function less the substrate's, on the bare faces that join."}, "search": ["the learned potential PET-MAD, with D3's dispersion, relaxed 32 placings, and has a work of separation of 1.17 J/m² for this one", "TiTe₂ ends, before relaxing and in one cell of its face, in Te, Ti at 1.7 Å", "LuS ends, before relaxing and in one cell of its face, in LuS, LuS at 2.7 Å"], "other_endings": [], "bonding": "shortest distance across 3.00 Å (Lu–Te, the film's atom first); contacts within 1.17 times their covalent radii and 0.7 Å of both atoms' shortest: Lu–Te 13.5 per nm² at 3.00–3.28 Å", "structure": {"cell_A": [[3.782, 0.0, 0.0], [0.0, 19.654, 0.0], [0.0, 0.0, 38.4]], "symbols": "Te Ti Te Te Ti Te Te Ti Te Te Ti Te Te Ti Te Te Ti Te Te Ti Te Te Ti Te Te Ti Te Te Ti Te Te Ti Te Te Ti Te Lu S Lu S Lu S Lu S Lu S Lu S Lu S Lu S Lu S Lu S Lu S Lu S Lu S Lu S Lu S Lu S Lu S Lu S Lu S Lu S Lu S Lu S Lu S Lu S Lu S", "substrate_atoms": 36, "positions_from_the_learned_potential_A": [[1.88, 1.09, 7.31], [3.77, 19.64, 9.03], [3.77, 2.18, 10.74], [1.88, 1.07, 13.69], [3.77, 0.09, 15.42], [3.77, 2.25, 17.18], [3.78, 4.36, 7.31], [1.88, 3.26, 9.03], [1.88, 5.46, 10.74], [3.77, 4.37, 13.77], [1.88, 3.2, 15.37], [1.87, 5.23, 17.25], [1.88, 7.64, 7.31], [3.77, 6.54, 9.03], [3.77, 8.73, 10.74], [1.88, 7.63, 13.95], [3.76, 6.44, 15.57], [3.77, 8.57, 17.37], [3.78, 10.91, 7.31], [1.88, 9.81, 9.03], [1.88, 12.01, 10.74], [3.77, 10.95, 14.1], [1.88, 9.74, 15.7], [1.88, 11.96, 17.46], [1.88, 14.19, 7.31], [3.77, 13.09, 9.03], [3.77, 15.28, 10.74], [1.88, 14.21, 14.04], [3.77, 13.2, 15.75], [3.77, 15.45, 17.39], [3.78, 17.47, 7.31], [1.88, 16.36, 9.03], [1.88, 18.56, 10.74], [3.77, 17.47, 13.89], [1.88, 16.49, 15.63], [1.88, 18.78, 17.24], [3.77, 16.0, 30.8], [1.88, 14.04, 31.09], [1.88, 14.04, 28.3], [3.77, 16.0, 28.24], [3.77, 16.0, 25.61], [1.88, 14.03, 25.61], [1.88, 14.04, 22.99], [3.77, 16.0, 22.96], [3.76, 15.98, 20.33], [1.88, 14.03, 20.35], [3.77, 12.07, 30.8], [1.88, 10.11, 31.09], [1.88, 10.11, 28.3], [3.77, 12.07, 28.24], [3.77, 12.07, 25.61], [1.88, 10.1, 25.61], [1.88, 10.1, 23.0], [3.77, 12.07, 22.84], [3.77, 12.08, 19.96], [1.88, 10.1, 20.37], [3.77, 8.14, 30.8], [1.88, 6.17, 31.09], [1.88, 6.18, 28.3], [3.77, 8.14, 28.24], [3.77, 8.14, 25.61], [1.88, 6.17, 25.61], [1.88, 6.17, 22.99], [3.77, 8.14, 22.97], [3.77, 8.16, 20.33], [1.88, 6.21, 20.37], [3.77, 4.21, 30.8], [1.88, 2.24, 31.09], [1.88, 2.24, 28.3], [3.77, 4.21, 28.24], [3.77, 4.21, 25.61], [1.88, 2.24, 25.61], [1.88, 2.23, 22.93], [3.77, 4.19, 22.78], [3.77, 4.23, 19.79], [1.88, 2.21, 20.25], [3.77, 0.28, 30.8], [1.88, 17.97, 31.09], [1.88, 17.97, 28.3], [3.77, 0.28, 28.24], [3.77, 0.28, 25.61], [1.88, 17.96, 25.61], [1.88, 17.96, 22.99], [3.77, 0.28, 22.81], [3.77, 0.22, 19.6], [1.87, 17.93, 20.36]], "relaxed_positions_A": [[1.88, 1.09, 7.31], [3.77, 19.64, 9.03], [3.77, 2.18, 10.74], [1.88, 1.07, 13.72], [3.77, 0.12, 15.43], [3.77, 2.26, 17.22], [3.78, 4.36, 7.31], [1.88, 3.26, 9.03], [1.88, 5.46, 10.74], [3.77, 4.37, 13.81], [1.88, 3.2, 15.4], [1.88, 5.24, 17.28], [1.88, 7.64, 7.31], [3.77, 6.54, 9.03], [3.77, 8.73, 10.74], [1.88, 7.62, 14.0], [3.77, 6.42, 15.61], [3.77, 8.59, 17.41], [3.78, 10.91, 7.31], [1.88, 9.81, 9.03], [1.88, 12.01, 10.74], [3.77, 10.94, 14.15], [1.88, 9.73, 15.72], [1.88, 11.98, 17.47], [1.88, 14.19, 7.31], [3.77, 13.09, 9.03], [3.77, 15.28, 10.74], [1.88, 14.2, 14.08], [3.77, 13.22, 15.79], [3.77, 15.48, 17.41], [3.78, 17.47, 7.31], [1.88, 16.36, 9.03], [1.88, 18.56, 10.74], [3.77, 17.47, 13.91], [1.88, 16.49, 15.63], [1.88, 18.76, 17.23], [3.77, 15.99, 30.82], [1.88, 14.03, 31.11], [1.88, 14.03, 28.33], [3.77, 16.0, 28.27], [3.77, 15.99, 25.64], [1.88, 14.03, 25.64], [1.88, 14.11, 23.0], [3.77, 16.0, 23.0], [3.77, 15.98, 20.38], [1.88, 14.03, 20.37], [3.77, 12.06, 30.82], [1.88, 10.1, 31.11], [1.88, 10.1, 28.33], [3.77, 12.07, 28.27], [3.77, 12.06, 25.64], [1.88, 10.1, 25.64], [1.88, 10.04, 23.01], [3.77, 12.07, 22.89], [3.77, 12.09, 20.03], [1.88, 10.11, 20.39], [3.77, 8.13, 30.82], [1.88, 6.17, 31.11], [1.88, 6.17, 28.33], [3.77, 8.14, 28.27], [3.77, 8.13, 25.64], [1.88, 6.17, 25.64], [1.88, 6.23, 23.01], [3.77, 8.13, 23.01], [3.77, 8.17, 20.39], [1.88, 6.2, 20.39], [3.77, 4.2, 30.82], [1.88, 2.24, 31.11], [1.88, 2.24, 28.33], [3.77, 4.21, 28.27], [3.77, 4.2, 25.64], [1.88, 2.24, 25.64], [1.88, 2.23, 22.98], [3.77, 4.2, 22.84], [3.77, 4.25, 19.77], [1.88, 2.2, 20.29], [3.77, 0.27, 30.82], [1.88, 17.96, 31.11], [1.88, 17.96, 28.33], [3.77, 0.28, 28.27], [3.77, 0.27, 25.64], [1.88, 17.96, 25.64], [1.88, 17.89, 23.01], [3.77, 0.27, 22.9], [3.77, 0.2, 19.53], [1.88, 17.97, 20.39]], "largest_force_eV_per_A": 0.076}, "run_times": ["structure search with the learned potential PET-MAD and D3 (86 atoms): 96 s on 16 vCPUs (AMD EPYC).", "r²SCAN+rVV10 relaxation of a slab in our DFT code, 2 runs (50 to 86 atoms): 167 to 975 s each on 16 vCPUs (AMD EPYC, Intel Xeon).", "r²SCAN+rVV10 single point of a slab in our DFT code, 2 runs (50 to 86 atoms): 103 to 775 s each on 16 vCPUs (AMD EPYC, Intel Xeon).", "r²SCAN+rVV10 relaxation of a slab in our DFT code (36 atoms): 48 s on 16 vCPUs (AMD EPYC).", "r²SCAN+rVV10 single point of a slab in our DFT code (36 atoms): 40 s on 16 vCPUs (Intel Xeon)."]}